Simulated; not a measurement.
{"formula": "Fe3Ni7Pd2", "space_group": "C2/m", "property": "electric field gradients and quadrupole couplings", "method": {"name": "r²SCAN", "program": "our DFT code", "known_error": "In our tests on 74 crystals, none a known magnet or with a U, 83 quadrupole couplings lay typically 10% from the measured ones, but small ones can be far off, and in four salts with nearly degenerate d orbitals Fe's Mössbauer splittings were mostly 1.6 to 3 times too large."}, "notes": ["The gradients are for atoms at rest. Vzz is the tensor's principal value of largest size. A coupling is the size of eQVzz/h, for the isotope's tabulated quadrupole moment Q (Stone, IAEA, INDC(NDS)-0833, 2021). A site's number counts its element's sites in the structure's order.", "The gradient at Pd is what is left of large parts that cancel. In our repeats of gradients over 0.3 × 10²¹ V/m² that passed our other checks, our DFT code's and VASP's sizes differed by over a quarter at 3 of 36 sites of Pd and 12 of 55 of Pt.", "The gradient at Ni1, Ni2, Ni3 and Ni4 is less sure than the known error says. In our repeats of gradients over 0.3 × 10²¹ V/m² that passed our other checks, our DFT code's and VASP's sizes differed by over a quarter at 17 of 48 sites of Ni and 12 of 44 of Ir, against 4% of all others.", "The gradients are those of the magnetic state, whose order, uneven filling of the orbitals or slight distortion can give a site a gradient or an asymmetry that the structure's symmetry forbids. Where it makes a site's atoms differ, the largest is given. An NQR line leaves out the hyperfine field of that order, which would split it.", "The remaining notes are on the crystal's structure and ground state.", "r²SCAN puts the magnetic metals Cr, Fe and Co too low in energy beside many of their compounds, so one that has been made can seem unstable, most of all where that element is among its competing phases.", "r²SCAN can give a metal moments that are too large, or that the real one lacks, and can choose the wrong order."], "caution": "Some of these results are doubtful; see the notes after them.", "structure": {"cell": {"a": 13.105, "b": 2.579, "c": 8.33, "beta": 90.27}, "sites": [["Fe", "2a", 0, 0, 0], ["Fe", "4i", 0.2259, 0, 0.2484], ["Ni", "2c", 0, 0, 0.5], ["Ni", "4i", 0.1174, 0, 0.7485], ["Ni", "4i", 0.3314, 0, 0.4941], ["Ni", "4i", 0.3323, 0, 0.0058], ["Pd", "4i", 0.4453, 0, 0.7478]], "relaxed_in": "r²SCAN", "starting_structure": "a calculated one from the Alexandria database"}, "values": {"sites": {"Fe1": {"Vzz_1e21_V_per_m2": 1.58, "asymmetry": 0.98}, "Fe2": {"Vzz_1e21_V_per_m2": 0.49, "asymmetry": 0.37}, "Ni1": {"Vzz_1e21_V_per_m2": -2.06, "asymmetry": 0.15, "Vzz_axis": "at 31° to its shortest bond (to Pd)", "isotope": "61Ni", "quadrupole_coupling_size_MHz": 8.08, "highest_NQR_line_MHz": 4.06}, "Ni2": {"Vzz_1e21_V_per_m2": -1.51, "asymmetry": 0.28, "Vzz_axis": "at 44° to its shortest bond (to Fe)", "isotope": "61Ni", "quadrupole_coupling_size_MHz": 5.91, "highest_NQR_line_MHz": 2.99}, "Ni3": {"Vzz_1e21_V_per_m2": -2.65, "asymmetry": 0.12, "Vzz_axis": "towards a neighbouring Fe", "isotope": "61Ni", "quadrupole_coupling_size_MHz": 10.4, "highest_NQR_line_MHz": 5.2}, "Ni4": {"Vzz_1e21_V_per_m2": -2.77, "asymmetry": 0.14, "Vzz_axis": "along its bonds to Fe and Pd", "isotope": "61Ni", "quadrupole_coupling_size_MHz": 10.8, "highest_NQR_line_MHz": 5.43}, "Pd": {"Vzz_1e21_V_per_m2": 2.33, "asymmetry": 0.7, "isotope": "105Pd", "quadrupole_coupling_size_MHz": 37.2, "highest_NQR_line_MHz": 10.4}}}, "ground_state": {"method": "r²SCAN", "program": "our DFT code", "energy_above_hull_meV_per_atom": 119, "magnetic_order": "ferromagnetic"}, "notes_on_the_results": {"notes": ["By Löwdin's projections, Ni1's d orbitals hold 8.79 electrons, and dxy + dx²−y² − (dxz + dyz)/2 − dz² is −0.02, with z along the axis of Vzz; Ni3's d orbitals hold 8.83 electrons, and dxy + dx²−y² − (dxz + dyz)/2 − dz² is −0.07, with z along the axis of Vzz; Ni4's d orbitals hold 8.84 electrons, and dxy + dx²−y² − (dxz + dyz)/2 − dz² is −0.06, with z along the axis of Vzz. These counts move charge from anions to cations, so they compare only between sites with like neighbours, and to about 0.03 electron. A positive imbalance makes Vzz more positive, but uneven p orbitals, which aren't counted, often outweigh it.", "At Fe1, Fe2 and Pd, a coarser mesh of k-points may change the gradient by up to a quarter, or by 0.04 × 10²¹ V/m² where it is small.", "Where the asymmetry is near 1, Vzz's sign and axis say little."]}, "run_times": {"this_property": ["Our DFT code, r²SCAN single point with electric field gradients, 2 runs (12 atoms, spin-polarised): 1.7 min (640 k-points) and 5.6 min (1,440 k-points) on 16 vCPUs (Intel Xeon).", "Our DFT code, r²SCAN single point (12 atoms, 640 k-points, spin-polarised): 2.2 min on 16 vCPUs (Intel Xeon).", "Together these used 2.5 vCPU-hours."]}}